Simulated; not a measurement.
{"formula": "AgCu2AsS4", "space_group": "I-42m", "property": "point defect", "of": {"defect": "Sr on Ag's site"}, "method": {"name": "r²SCAN supercell at one k-point, searched from several starting structures in PBEsol, corrected for its size, and set against HSE06's band edges", "program": "VASP 6.6.1, with our DFT code for the band edges and the permittivity, and pydefect 0.10.1 for the correction", "known_error": "Twenty donors' levels were 0.15 eV from measured ones on average, but the seven deeper than 0.1 eV were 0.4 off and the worst 1.4; formation energies were 0.5 eV off for Schottky and Frenkel pairs, nearly all in halides, and a like calculation of neutral oxygen vacancies was 0.8 eV off."}, "notes": ["Charges from +1 to −1 were calculated, in a supercell of 48 atoms whose images lie 10.1 Å apart. There, at one mean-value k-point, away from Γ, VASP relaxed eight defect structures with PBEsol, and then, with r²SCAN, the best at each charge that the defect held. A relaxation stops, often at its first step in the second functional, once it is predicted to gain under 4 meV more in the first or 8 meV in the second, and that gain is counted. One that runs out of steps may have up to 50 meV left. The size correction (after Kumagai and Oba) uses a static permittivity of 12.1 to 13.4 by axis, from our DFT code's perturbation theory with r²SCAN. That functional gives this crystal a direct gap of only 0.41 eV, so the permittivity is a rough one, from a coarse k-mesh that avoids the points of high symmetry.", "Only the nearest neighbours are listed, so longer bonds may be left out.", "The remaining notes are on the crystal's structure and ground state.", "r²SCAN puts Cu's and Ag's filled d levels too high, so such a compound's gap is typically 0.6 to 1.1 eV too narrow, and can close."], "caution": "Some of these results are doubtful; see the notes after them.", "values": {"host_band_gap_eV": 1.2, "stable_charges": [1, 0], "transition_levels": [{"charges": "+1/0", "above_valence_band_eV": 1.18, "below_conduction_band_eV": 0.01, "kind": "shallow donor"}], "formation_energy_with_fermi_level_at_valence_band_top_eV": {"+1": 0.84, "0": 2.03}, "formation_energy_with_fermi_level_in_mid_gap_eV": 1.44, "growth_for_these_energies": {"favours_the_defect": "most", "chemical_potentials_from_elements_at_0_K_eV": {"Sr": -4.96, "Ag": -0.22}, "in_equilibrium_with": ["the phases into which the crystal would decompose, in its place", "solid Ag₇AsS₆ from the Materials Project", "solid Ag₃AsS₄ from the Materials Project", "solid SrAsS₃ (structure by analogy)"]}}, "structure": {"cell": {"a": 5.53, "c": 10.172}, "sites": [["Ag", "2a", 0, 0, 0], ["Cu", "4d", 0, 0.5, 0.25], ["As", "2b", 0, 0, 0.5], ["S", "8i", 0.2265, 0.2265, 0.3661]], "relaxed_in": "r²SCAN", "starting_structure": "a calculated one from the Alexandria database"}, "ground_state": {"method": "r²SCAN", "program": "our DFT code", "energy_above_hull_meV_per_atom": 21, "magnetic_order": "none"}, "notes_on_the_results": {"notes": ["Aligned by the mean electrostatic potential, HSE06's valence-band top lies 0.59 eV below r²SCAN's, and its conduction-band bottom 0.19 eV above r²SCAN's, whose gap is 0.42 eV with the supercell's settings. Unless it is said below, a deep level stays put while those edges move, so its depth changes by that edge's shift.", "The level (+1/0) is shallow: no deeper state of its electron was found by a search that began in PBEsol, and a hydrogen-like model with a calculated band mass of 0.16 free-electron masses binds it by roughly 0.014 eV.", "At a charge of +1, it has 4 S at 2.83 Å, where Ag had 4 S at 2.54 Å.", "These energies put the crystal 21 meV per atom above its competing phases of other formulas, which is within the functional's error, so it is taken as level with them, which narrows the chemical potentials' range or fixes them.", "At a charge of −1 the extra electrons spread widely from each of the search's usual starting structures that settled in PBEsol, whose conduction band lies too low. So three distorted starting structures were relaxed again at a k-point where that band lies 0.18 eV higher. None gave a settled structure with those electrons localised in the gap. A DX centre isn't ruled out."]}, "run_times": {"this_property": ["Our DFT code, r²SCAN single point (8 atoms, 75 k-points): 4 s on 4 vCPUs (AMD EPYC 9R45).", "Our DFT code, HSE06 single point with band energies (8 atoms, 5×5×5 k-mesh, bands at 1 k-point): 59 s on 16 vCPUs (AMD EPYC).", "Our DFT code, r²SCAN single point with band energies (8 atoms, 147 k-points, bands at 4 k-points): 10 s on 4 vCPUs (AMD EPYC).", "Our DFT code, r²SCAN DFPT permittivity and Born charges with their ground state (8 atoms, 75 k-points): 13 min on 4 vCPUs (Intel Xeon Platinum 8488C).", "Our DFT code, r²SCAN DFPT Γ-point phonons with their ground state (8 atoms, 75 k-points): 22 min on 4 vCPUs (Intel Xeon 6975P-C).", "pydefect, finite-size charge corrections, 7 runs: 2 s each on 4 vCPUs, summing to 14 s.", "Its runs, timed or not, include those on the perfect crystal, and any on an element, but not those behind its hull of competing phases."]}}